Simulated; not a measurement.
{"formula": "ThGeO4", "space_group": "I4_1/a", "property": "surface energy and band edges", "of": {"face": "(0 0 1)", "termination": "2 O, with ThGe at 0.91 Å beneath it as cut"}, "method": {"name": "r²SCAN on a slab, with HSE06 for the band edges that are marked so", "program": "dft", "known_error": "In our tests on ten faces, ionisation energies were on average 0.4 eV off in HSE06 and 0.8 in r²SCAN, and up to 1.1 and 1.7 too low (MgO), and seven faces' affinities 0.3 and 0.4 eV off on average, and up to 0.9 and 1.2; the surface energy is untested."}, "notes": ["The band edges are the crystal's own, and leave out the face's states in the gap.", "The cut breaks 15.1 Th–O (2.47 Å) bonds per nm², for the two new faces together.", "The slab is bare and stoichiometric. A learned potential (PET-OMat) chose its cut and starting positions, from which r²SCAN relaxed it, with its middle held. A reconstruction may have been missed.", "The values leave out spin–orbit coupling.", "The remaining notes are on the crystal's structure and ground state.", "The gap in r²SCAN is typically 20 to 30% too narrow, by our tests."], "values": {"surface_energy_J_per_m2": 1.08, "ionisation_energy_eV": 7.38, "electron_affinity_eV": 2.5, "ionisation_energy_hse06_eV": 8.14, "electron_affinity_hse06_eV": 2.06, "gap_at_face_eV": 4.54, "filled_surface_states_above_valence_top_eV": 0.34, "tensile_surface_stress_averaged_over_directions_N_per_m": 2.1, "outer_atoms_move_out_from_slab_middle_A": {"O": -0.07}}, "structure": {"origin_choice": 2, "cell": {"a": 5.152, "c": 11.546}, "sites": [["Th", "4a", 0, 0.25, 0.125], ["Ge", "4b", 0, 0.25, 0.625], ["O", "16f", 0.1486, 0.0044, 0.2962]], "relaxed_in": "r²SCAN", "starting_structure": "a calculated one from the Materials Project", "slab": {"atoms": 36, "thickness_A": 17.3, "surface_cell": {"a": 5.15, "b": 5.15, "gamma": 90.0}}}, "ground_state": {"method": "r²SCAN", "program": "dft", "energy_above_hull_meV_per_atom": 0, "magnetic_order": "none"}, "run_times": {"this_property": ["The learned potential PET-OMat, first guess at the structure, which DFT may not use (12 atoms): 8 s on 4 vCPUs (AMD EPYC).", "The learned potential PET-OMat, screening and relaxations of candidate slabs, 3 runs (at most 128 atoms): from 2.5 min (1 face) to 9.2 min (12 faces) on 16 vCPUs (AMD EPYC), summing to 14 min.", "r²SCAN relaxation in a fixed cell, 2 runs (cell with vacuum): 39 s (36 atoms, 9 k-points, 7 steps) and 62 s (24 atoms, 16 k-points, 5 steps) on 4 vCPUs.", "r²SCAN single point, 4 runs: from 5 s (12 atoms, 80 k-points) to 31 s (24 atoms, 16 k-points, cell with vacuum) on 4 vCPUs, summing to 69 s.", "r²SCAN relaxation in a fixed cell, 4 runs (cell with vacuum): from 21 s (60 atoms, 9 k-points, 7 steps) to 85 s (60 atoms, 12 k-points, 6 steps) on 16 vCPUs, summing to 2.6 min.", "r²SCAN single point, 4 runs (cell with vacuum): from 8 s (36 atoms, 16 k-points) to 18 s (60 atoms, 12 k-points) on 16 vCPUs (AMD EPYC), summing to 45 s.", "r²SCAN single point, 4 runs: from 8 s (12 atoms, 72 k-points) to 33 s (36 atoms, 6 k-points, cell with vacuum) on 4 vCPUs, summing to 69 s.", "r²SCAN single point with band energies, 3 runs (cell with vacuum): from 23 s (36 atoms, 16 k-points, bands at 38 k-points) to 87 s (60 atoms, 12 k-points, bands at 29 k-points) on 16 vCPUs, summing to 2.3 min.", "r²SCAN single point with band energies, 2 runs (12 atoms, bands at 1 k-point): 5 s (32 k-points) and 5 s (4×4×4 k-mesh) on 4 vCPUs (AMD EPYC).", "HSE06 single point with band energies (12 atoms, 32 k-points, bands at 3 k-points): 21 s on 16 vCPUs (AMD EPYC).", "HSE06 single point, 3 runs (cell with vacuum): from 19 s (36 atoms, 4 k-points) to 29 s (36 atoms, 6 k-points) on 16 vCPUs (AMD EPYC), summing to 68 s.", "Together these used 6.0 vCPU-hours.", "These runs were for 3 cuts of its faces together."]}}